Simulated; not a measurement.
{"formula": "KEu2Si4O10F", "space_group": "P2_1/c", "property": "Mössbauer parameters", "of": {"nucleus": "151Eu"}, "method": {"name": "r²SCAN", "program": "dft", "known_error": "In our tests its isomer shifts missed 26 measured ones by 1.3 mm/s on average, of a range of 14."}, "notes": ["The parameters are for atoms at rest. Velocities are for the γ ray of 21.54 keV. The coupling is eQVzz, for the ground level's tabulated quadrupole moment Q of +903 mb (Stone, IAEA, INDC(NDS)-0833, 2021). A site's number counts its element's sites in the structure's order.", "The isomer shift is against EuF₃, from the density at the nucleus by a straight line that is fitted to the measured shifts of 26 sites. It spreads the shifts of Eu(II) about half as widely again as they are measured. For Eu(III) it has held only in oxides and a fluoride. Beside Cl and Br, r²SCAN left that ion partly divalent, and its shift 4 mm/s too low. We haven't compared this nucleus's calculated couplings with measured ones.", "Spin–orbit coupling is left out, which can move the gradients at and beside Eu. In our tests it moved some heavy elements' by next to nothing, and Bi's in Bi₂Se₃ by over half.", "The gradients are those of the magnetic state, whose order, uneven filling of the orbitals or slight distortion can give a site a gradient or an asymmetry that the structure's symmetry forbids.", "Where the asymmetry is near 1, the signs and Vzz's axis say little.", "The line was fitted to shifts from −13.6 to +0.8 mm/s, so one outside that range may be further off.", "The remaining notes are on the crystal's structure and ground state.", "r²SCAN can make the volume of a compound of divalent Eu 5% too small.", "r²SCAN puts europium's filled 4f states too high, so the real gap may be much wider than r²SCAN's.", "r²SCAN can choose the wrong magnetic order, or give one to a crystal that really has none."], "caution": "The crystal's structure or ground state is in some doubt; see the notes after the results.", "values": {"sites": {"Eu1": {"isomer_shift_mm_per_s": -13.5, "quadrupole_coupling_mm_per_s": -20.98, "Vzz_1e21_V_per_m2": -16.7, "asymmetry": 0.63, "Vzz_axis": "at 31° to its shortest bond (to F)"}, "Eu2": {"isomer_shift_mm_per_s": -14.0, "quadrupole_coupling_mm_per_s": 16.09, "Vzz_1e21_V_per_m2": 12.8, "asymmetry": 0.81, "Vzz_axis": "at 85° to its shortest bond (to F)"}}, "mean_isomer_shift_mm_per_s": -13.7}, "structure": {"cell": {"a": 11.474, "b": 8.412, "c": 12.881, "beta": 123.36}, "sites": [["K", "4e", 0.1044, 0.2183, 0.073], ["Eu", "4e", 0.4186, 0.221, 0.9601], ["Eu", "4e", 0.4332, 0.0202, 0.7208], ["Si", "4e", 0.1238, 0.5343, 0.2427], ["Si", "4e", 0.1926, 0.5229, 0.9172], ["Si", "4e", 0.2474, 0.6556, 0.7319], ["Si", "4e", 0.2557, 0.6221, 0.5046], ["O", "4e", 0.027, 0.5432, 0.8615], ["O", "4e", 0.1247, 0.5621, 0.3695], ["O", "4e", 0.1258, 0.7098, 0.1888], ["O", "4e", 0.2056, 0.5779, 0.5983], ["O", "4e", 0.2157, 0.5163, 0.8024], ["O", "4e", 0.2474, 0.0744, 0.7643], ["O", "4e", 0.2641, 0.127, 0.5046], ["O", "4e", 0.2679, 0.6835, 1.0012], ["O", "4e", 0.4001, 0.5414, 0.5454], ["O", "4e", 0.403, 0.7198, 0.8102], ["F", "4e", 0.4277, 0.1878, 0.2866]], "relaxed_in": "r²SCAN", "starting_structure": "a measured one from the Crystallography Open Database"}, "ground_state": {"method": "r²SCAN", "program": "dft", "energy_above_hull_meV_per_atom": 0, "magnetic_order": "ferromagnetic", "kind_of_order_is_decided_in_this_method": false}, "notes_on_the_results": {"notes": ["No hyperfine field is given, since in our tests at Eu and Gd its contact part was 3 to 8 times the whole measured field.", "The remaining notes are on the crystal's structure and ground state.", "Going by its formulas, the lowest mixture of competing phases holds more trivalent Eu than the crystal does. r²SCAN binds that ion too weakly, and so puts the crystal too low against that mixture.", "The magnetic order is undecided, since the lowest states are too close to rank with confidence."]}, "run_times": {"this_property": ["r²SCAN single point with electric field gradients (72 atoms, 48 k-points, spin-polarised): 3.5 min on 16 vCPUs (AMD EPYC)."]}}